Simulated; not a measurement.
{"material": "amorphous Al₇₃Mg₂₇ oxide", "family": "silicate glasses and oxynitrides", "design": {"base": "Al", "second": "Mg", "second_percent": 27, "third": null, "third_percent": 0, "fourth": null, "fourth_percent": 0, "nitrogen": 0}, "nominal_atomic_percent": {"Al": 30.87, "Mg": 11.42, "O": 57.72}, "method": "The learned potential PET-MAD-S 1.6 cooled 6 melts of about 97 atoms (starting temperature 3000 to 3600 K) at 65 to 80 K/ps, with its pressure corrected to DFT's, to 45% of their starting temperature, and then to 300 K in a few ps. r²SCAN+rVV10 then relaxed each glass's atoms and volume at 0 K. Springs kept the hot anions from pairing. So fast a quench leaves more disorder than a real glass has, and the composition may really crystallise or unmix. VASP then calculated the cells in r²SCAN+rVV10 at one k-point, without spin. A cell counts as relaxed if no force is over 0.15 eV/Å. A learned potential proposes how the ions follow a strain or a field, and directions in which it slides are pinned. That can leave one cell's modulus a fifth too high. The moduli are Voigt's averages, an upper bound. Neighbours are counted within 1.32 times the cation's usual distance to its three nearest anions, and their means are over the cations. The mean bond length averages each kind of bond's median. The formation energy is from the elements' crystals and molecules, whose runs had their own cutoff and k-meshes, with no correction. The electrons' responses are plain r²SCAN's. The spectrum is of independent electrons on a finer mesh, with the empty bands raised by HSE06's shift. Tauc's line is fitted where α is 30,000 to 200,000 per cm, and no gap is given where it ends well below the cells' lowest transitions. The index is at 633 nm, from ε∞ in a finite field, with that spectrum's dispersion.", "check_against_measurements": {"summary": "Against measurements on dense films and bulk glasses of oxides and oxynitrides, this method's mean error, and its root-mean-square error in a change, were: density 1% low and 5% (45 cases); Young's modulus 18% low and 21% (29 cases); index 1% high and 3% (34 cases); dielectric constant κ 3% low and 37% (76 cases); Tauc gap 13% low and 23% (31 cases, and 1 with no value). Over amorphous materials of all sorts, they were 1% high and 2% for 50 bond lengths, and 1% high and 13% for 53 coordination numbers. No formation energy or thermal conductivity was compared.", "properties": {"density": {"bar": "met", "least_change_taken_as_resolved": "12%"}, "Young's modulus": {"bar": "missed, with an error in a change of 21% (23% among films), against a bar of 11% and 64% for predicting no change", "least_change_taken_as_resolved": "26%"}, "refractive index": {"bar": "missed, with an error in a change of 4.1% among films, against a bar of 3.5% and 19% for predicting no change", "least_change_taken_as_resolved": "7%"}, "dielectric constant κ": {"bar": "missed, with an error in a change of 37% (45% among films), against a bar of 15% and 90% for predicting no change", "least_change_taken_as_resolved": "57%"}, "Tauc gap": {"bar": "missed, with an error in a change of 23%, against a bar of 9% and 39% for predicting no change", "least_change_taken_as_resolved": "26%"}, "mean bond length": {"bar": "missed, with an error in a change of 2.7% among films, against a bar of 2% and 22% for predicting no change", "least_change_taken_as_resolved": "4%"}, "mean coordination number": {"bar": "missed, with an error in a change of 13% (15% among films), against a bar of 10% and 69% for predicting no change", "least_change_taken_as_resolved": "17%"}}}, "density_g_per_cm3": {"mean": 3.004, "standard_error": 0.064, "cells": 6}, "youngs_modulus_gpa": {"mean": 139.304, "standard_error": 5.355, "cells": 6}, "refractive_index": {"mean": 1.652, "standard_error": 0.008, "cells": 4}, "static_dielectric_constant": {"mean": 8.04, "standard_error": 0.386, "cells": 4}, "tauc_gap_ev": {"mean": 5.139, "standard_error": 0.065, "cells": 4}, "mean_coordination": {"mean": 4.486, "standard_error": 0.094, "cells": 6}, "mean_bond_length_angstrom": {"mean": 1.857, "standard_error": 0.008, "cells": 6}, "formation_energy_ev_per_atom": {"mean": -3.157, "standard_error": 0.006, "cells": 6}, "reuss_lower_bound_on_youngs_modulus_gpa": 125.404, "neighbours": {"Al": {"O": {"number": 4.356, "median_distance_angstrom": 1.787}}, "Mg": {"O": {"number": 4.836, "median_distance_angstrom": 2.026}}, "O": {"Al": {"number": 2.326, "median_distance_angstrom": 1.787}, "Mg": {"number": 0.961, "median_distance_angstrom": 2.026}}}, "spectrum": {"note": "Near and below the gap it includes the defect states that so fast a quench leaves.", "photon_energy_ev": [4.1, 4.6, 5.1, 5.6, 6.1, 6.6, 7.1, 7.6, 8.1], "epsilon_2": [0.0, 0.004, 0.022, 0.061, 0.162, 0.361, 0.563, 0.756, 0.938]}, "notes_on_the_results": {"remarks": ["HSE06's highest filled and lowest empty levels at Γ, which may be a defect's, lie 4.64, 5.05, 4.92, 5.20 eV apart in the cells. It puts the six levels on each side of the gap 1.12 eV further apart, on average, than r²SCAN does.", "Tauc's line is fitted to the cells' mean r²SCAN spectrum of independent electrons, raised by that much, where α is 30,000 to 200,000 cm⁻¹. α first reaches 10,000 cm⁻¹ at 5.65 eV and 100,000 cm⁻¹ at 7.05 eV.", "The cells' own indices are 1.646, 1.633, 1.661, 1.667, and those cells' mean density is 2.975 g/cm³."]}, "run_times": ["melt and quench on the learned potential PET-MAD-S 1.6 (with VASP's single points, to correct its pressure), 6 runs (97 to 99 atoms): 4,698 to 5,526 s each on 4 vCPUs (AMD EPYC).", "r²SCAN+rVV10 relaxation in VASP, 6 runs (97 to 99 atoms): 175 to 290 s each on 16 vCPUs (AMD EPYC).", "r²SCAN response to a field in VASP, 4 runs (97 atoms): 629 to 926 s each on 16 vCPUs (AMD EPYC).", "r²SCAN+rVV10 force constants in VASP, 4 runs (97 atoms): 505 to 742 s each on 16 vCPUs (AMD EPYC).", "r²SCAN+rVV10 elastic constants in VASP, 6 runs (97 to 99 atoms): 502 to 2,207 s each on 16 vCPUs (AMD EPYC).", "HSE06 levels in VASP, 4 runs (97 atoms): 122 to 129 s each on 16 vCPUs (AMD EPYC).", "r²SCAN optical spectrum in VASP, 4 runs (97 atoms): 260 to 531 s each on 16 vCPUs (AMD EPYC, Intel Xeon)."]}